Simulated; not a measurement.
{"formula": "C6H12CaMnO12", "space_group": "C2/c", "property": "surface energy and band edges", "of": {"face": "(3 1 -1)", "termination": "H (out of CH4O), with H at 0.24 Å, HO (out of HO2) at 0.42 Å, half a plane of H2O2 at 0.66 Å, O (out of HO2) at 0.87 Å, CH3O (out of CH4O) at 1.26 Å and O at 1.45 Å beneath it as cut"}, "method": {"name": "r²SCAN+U+rVV10 (U = 1.7 eV on Mn) on a slab, with HSE06 for the band edges that are marked so", "program": "dft", "known_error": "Magnets with a gap are untested, and on ten faces of other crystals ionisation energies were on average 0.8 eV too low in r²SCAN and 0.4 eV off in HSE06, and up to 1.7 and 1.1 too low. No slab in those tests had a U."}, "notes": ["The slab was started in the crystal's magnetic order, and no other was tried at the face.", "Layers, chains or molecules can stay where the learned potential left them, with forces under the limit, so the outer atoms' moves are unsure.", "The moments are sizes, for each element's outermost atoms, however deep those lie. Each is within a sphere whose radius is about 0.4 of its atom's shortest bond, so a change in that bond at the face changes the value by that alone.", "The cut isn't flat, but goes round some atoms.", "The cut breaks 3.9 Ca–O (2.38 to 2.51 Å) bonds per nm², besides 6.5 H···O (1.78 to 1.98 Å) hydrogen bonds, for the two new faces together.", "With a U, the d or f electrons at a face may have several states, and no other was sought.", "The slab is bare and stoichiometric. A learned potential (PET-OMat) chose its cut and starting positions, from which r²SCAN+U+rVV10 relaxed it, with its middle held. A reconstruction may have been missed.", "The remaining notes are on the crystal's structure and ground state.", "In our tests on oxides of divalent Mn or Ni, the gap in r²SCAN with a U was mostly too narrow, by up to 1.8 eV.", "r²SCAN+U+rVV10 can choose the wrong magnetic order, or give one to a crystal that really has none."], "caution": "Some of these results are doubtful; see the notes after them.", "structure": {"cell": {"a": 13.504, "b": 7.529, "c": 13.165, "beta": 119.27}, "sites": [["Ca", "4e", 0, 0.117, 0.25], ["Mn", "4c", 0.25, 0.25, 0], ["H", "8f", 0.0344, 0.1983, 0.9738], ["H", "8f", 0.0952, 0.3055, 0.0904], ["H", "8f", 0.119, 0.3872, 0.6246], ["H", "8f", 0.1482, 0.3231, 0.445], ["H", "8f", 0.1647, 0.1406, 0.5087], ["H", "8f", 0.2542, 0.3399, 0.7442], ["C", "8f", 0.1248, 0.175, 0.7348], ["C", "8f", 0.1559, 0.4912, 0.2869], ["C", "8f", 0.1639, 0.3553, 0.717], ["O", "8f", 0.0702, 0.0771, 0.6478], ["O", "8f", 0.1088, 0.2155, 0.4478], ["O", "8f", 0.0992, 0.2763, 0.0201], ["O", "8f", 0.1089, 0.3516, 0.2323], ["O", "8f", 0.1484, 0.1224, 0.8361], ["O", "8f", 0.1993, 0.4943, 0.8965]], "relaxed_in": "r²SCAN+U+rVV10 (U = 1.7 eV on Mn)", "starting_structure": "a measured one from the Crystallography Open Database", "slab": {"atoms": 320, "thickness_A": 19.1, "surface_cell": {"a": 12.09, "b": 13.16, "gamma": 73.7}}}, "values": {"surface_energy_J_per_m2": 0.32, "ionisation_energy_eV": 5.14, "electron_affinity_eV": 1.89, "ionisation_energy_hse06_eV": 5.91, "electron_affinity_hse06_eV": 1.41, "gap_at_face_eV": 3.25, "tensile_surface_stress_averaged_over_directions_N_per_m": 0.4, "outer_atoms_move_out_from_slab_middle_A": {"H": 0.02}, "moment_within_spheres_of_topmost_atoms_μB": {"Mn": 4.25}, "their_moment_within_spheres_in_the_crystal_μB": {"Mn": 4.26}}, "ground_state": {"method": "r²SCAN+U+rVV10", "program": "dft", "energy_above_hull_meV_per_atom": 71, "magnetic_order": "ferromagnetic", "kind_of_order_is_decided_in_this_method": false}, "notes_on_the_results": {"notes": ["Relaxing moves H atoms by up to 1.5 Å, so the values are of a face that has rearranged, and may no longer end as it was cut.", "The remaining notes are on the crystal's structure and ground state.", "The magnetic order is undecided, since the lowest states are too close to rank with confidence.", "The gap depends on the order: in r²SCAN+U+rVV10 and on the same k-points, another state, with opposed spins and no net moment, has a gap that is 0.05 eV wider."]}, "run_times": {"this_property": ["The learned potential PET-OMat, first guess at the structure, which DFT may not use (64 atoms): 23 s on 4 vCPUs (AMD EPYC).", "The learned potential PET-OMat, screening and relaxations of candidate slabs, 6 runs: from 9 s (at most 96 atoms) to 28 min (at most 200 atoms, 12 faces) on 16 vCPUs (AMD EPYC), summing to 55 min.", "r²SCAN+U+rVV10 relaxation in a fixed cell, 6 runs (spin-polarised, cell with vacuum): from 2.3 min (128 atoms, 6 k-points, 9 steps) to 7.4 min (320 atoms, 4 k-points, 9 steps) on 16 vCPUs (AMD EPYC), summing to 28 min.", "r²SCAN+U+rVV10 single point, 12 runs (spin-polarised): from 22 s (64 atoms, 24 k-points) to 3.5 min (320 atoms, 4 k-points, cell with vacuum) on 16 vCPUs (AMD EPYC), summing to 14 min.", "r²SCAN+U+rVV10 single point with band energies, 4 runs (spin-polarised): from 13 s (64 atoms, 12 k-points, bands at 1 k-point) to 11 min (320 atoms, 4 k-points, bands at 14 k-points, cell with vacuum) on 16 vCPUs (AMD EPYC), summing to 20 min.", "HSE06 single point with band energies (64 atoms, 12 k-points, bands at 2 k-points, spin-polarised): 65 s on 16 vCPUs (AMD EPYC).", "HSE06 single point, 3 runs (spin-polarised, cell with vacuum): from 2.3 min (128 atoms, 2 k-points) to 3.6 min (192 atoms, 1 k-point) on 16 vCPUs (AMD EPYC), summing to 8.6 min.", "Together these used 34 vCPU-hours.", "These runs were for 3 cuts of its faces together."]}}